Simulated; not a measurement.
{"series": "AlH3(N(CH3)3)* → AlH2(N(CH3)3)* + H* on NiAl(110)", "what_changes": "the layer that covers the face", "about": "These values are gathered from the members' own records, and the series may have further members that aren't given here. A pair of members is compared in the methods that have both. The methods disagree on it if two put it in opposite orders, each by more than any stated margin, and it's otherwise too close to tell if one is within that margin. Signs are counted likewise. A percentage is null where the mean size is within the margin. Agreement between methods doesn't show that they're right.", "quantities": [{"quantity": "the top above the free molecule, in eV", "methods_and_checks": ["Plane-wave PAW DFT. rev-vdW-DF2 made the structures and vibrations, from starts that learned potentials proposed, and r²SCAN+rVV10, optB88-vdW and RPBE are single points on those structures. optB88-vdW is close kin to rev-vdW-DF2, so their agreement shows little. RPBE has no dispersion, so it binds large fragments too weakly, to the slab and to each other. A star marks what is adsorbed. Energies are electronic, with no zero-point energy unless they say so. PET-MAD ran with D3 dispersion. A covered cell keeps its whole layer, and no barrier to getting through that is counted. Against 15 barriers of small molecules on Ru, Rh, Ir and NiAl, derived from measurements (three are those of functionals that match molecular beams, one of them RPBE), the mean absolute error was 0.41 eV (46% of the mean size) in rev-vdW-DF2, 0.50 (55%) in r²SCAN+rVV10, 0.35 (39%) in optB88-vdW and 0.16 (18%) in RPBE. On average rev-vdW-DF2 put the 7 from the gas 0.56 eV (77%) too low, the 5 splittings on the surface 0.29 eV (31%) too low and the 3 recombinations 0.28 eV (22%) too high. In rev-vdW-DF2, 29 differences between them of over 0.2 eV (0.87 on average) were 58% off, and 86% had the right sign. So rev-vdW-DF2 missed our pass mark (0.2 eV and 25%, with differences under 50% off and 85% right in sign). RPBE met it. Trends between faces are barely tested. No measured case had a halogen, a precursor or a large ligand, or was on Mo or a silicide. That check is of clean faces. Among spectators only two values were checked, water's binding among O on Ru and CO's barrier to burning among O on Rh (with 0.44 of a layer, against the measured 0.5), and the mean absolute error was 0.18 eV (20% of the mean size) in rev-vdW-DF2, 0.33 (37%) in r²SCAN+rVV10, 0.18 (21%) in optB88-vdW and 0.27 (30%) in RPBE. These are too few for a pass."], "members": [{"member": "none", "rev-vdW-DF2": -1.85, "r²SCAN+rVV10": -2.26, "optB88-vdW": -1.71, "RPBE": -0.95}, {"member": "iPr-amd*, 1 in the cell, or 0.6 a nm² (iPr-amd is N,N'-diisopropylacetamidinate, C8H17N2)", "rev-vdW-DF2": -1.82, "r²SCAN+rVV10": -2.19, "optB88-vdW": -1.73, "RPBE": -0.87}, {"member": "acac*, 2 in the cell, or 1.2 a nm² (acac is acetylacetonate, C5H7O2)", "rev-vdW-DF2": -1.82, "r²SCAN+rVV10": -2.18, "optB88-vdW": -1.73, "RPBE": -0.72}, {"member": "iPr-amd*, 2 in the cell, or 1.2 a nm² (iPr-amd is N,N'-diisopropylacetamidinate, C8H17N2)", "rev-vdW-DF2": -1.47, "r²SCAN+rVV10": -1.8, "optB88-vdW": -1.47, "RPBE": 0.06}, {"member": "iPr-dad*, 2 in the cell, or 1.2 a nm² (iPr-dad is 1,4-diisopropyl-1,4-diazabutadiene, C8H16N2)", "rev-vdW-DF2": -1.71, "r²SCAN+rVV10": -2.19, "optB88-vdW": -1.63, "RPBE": -0.03}, {"member": "(Cp)*, 3 in the cell, or 1.8 a nm² (Cp is cyclopentadienyl, C5H5)", "rev-vdW-DF2": -1.67, "r²SCAN+rVV10": -1.98, "optB88-vdW": -1.59, "RPBE": -0.63}, {"member": "PF3*, 2 in the cell, or 2.1 a nm²", "rev-vdW-DF2": -2.05, "r²SCAN+rVV10": -2.48, "optB88-vdW": -1.97, "RPBE": -0.83}, {"member": "acac*, 4 in the cell, or 2.4 a nm² (acac is acetylacetonate, C5H7O2)", "note": "Its own record lists doubts.", "rev-vdW-DF2": -1.54, "r²SCAN+rVV10": -1.93, "optB88-vdW": -1.5, "RPBE": 0.35}, {"member": "dmap*, 4 in the cell, or 2.4 a nm² (dmap is 1-dimethylamino-2-propoxide, C5H12NO)", "note": "Its own record lists doubts. ", "rev-vdW-DF2": -1.64, "r²SCAN+rVV10": -1.97, "optB88-vdW": -1.66, "RPBE": -0.91}, {"member": "(EtCp)*, 5 in the cell, or 3.0 a nm² (EtCp is ethylcyclopentadienyl, C7H9)", "note": "Its own record lists doubts.", "rev-vdW-DF2": -0.99, "r²SCAN+rVV10": -1.25, "optB88-vdW": -1.04, "RPBE": -0.04}, {"member": "Me-amd*, 5 in the cell, or 3.0 a nm² (Me-amd is N,N'-dimethylacetamidinate, C4H9N2)", "note": "Its own record lists doubts.", "rev-vdW-DF2": -0.29, "r²SCAN+rVV10": -0.87, "optB88-vdW": -0.18, "RPBE": 2.49}, {"member": "CH2CHCH2*, 3 in the cell, or 3.2 a nm²", "note": "Its own record lists doubts.", "rev-vdW-DF2": -1.36, "r²SCAN+rVV10": -1.73, "optB88-vdW": -1.28, "RPBE": 0.09}, {"member": "PF3*, 3 in the cell, or 3.2 a nm²", "rev-vdW-DF2": -2.06, "r²SCAN+rVV10": -2.45, "optB88-vdW": -2.03, "RPBE": -0.66}, {"member": "(Cp)*, 6 in the cell, or 3.7 a nm² (Cp is cyclopentadienyl, C5H5)", "note": "Its own record lists doubts. ", "rev-vdW-DF2": -0.98, "r²SCAN+rVV10": -1.13, "optB88-vdW": -1.12, "RPBE": 0.24}, {"member": "CO*, 4 in the cell, or 4.3 a nm²", "rev-vdW-DF2": -1.96, "r²SCAN+rVV10": -2.42, "optB88-vdW": -1.87, "RPBE": -0.71}, {"member": "Cl*, 6 in the cell, or 6.4 a nm²", "note": "Its own record lists doubts. ", "rev-vdW-DF2": -2.4, "r²SCAN+rVV10": -2.77, "optB88-vdW": -2.36, "RPBE": -1.15}, {"member": "CO*, 8 in the cell, or 8.5 a nm²", "note": "Its own record lists doubts. ", "rev-vdW-DF2": -0.65, "r²SCAN+rVV10": -0.79, "optB88-vdW": -0.75, "RPBE": 1.24}, {"member": "Al*, 12 in the cell, or 12.8 a nm²", "rev-vdW-DF2": -0.98, "r²SCAN+rVV10": -1.11, "optB88-vdW": -0.99, "RPBE": -0.16}, {"member": "Ni*, 21 in the cell, or 22.4 a nm²", "note": "The Al–H distance is already 2.06 Å in the minimum before this saddle, as such a bond is stretched in the reactant too. Its own record lists doubts.", "rev-vdW-DF2": -3.09, "r²SCAN+rVV10": -3.4, "optB88-vdW": -2.96, "RPBE": -1.99}], "agreement": {"margin": 0.05, "all methods but RPBE": {"on_each_member's_sign": {"agree": 19, "disagree": 0}, "on_each_pair's_order": {"agree": 153, "disagree": 2, "too_close_to_tell": 16}}, "all methods": {"on_each_member's_sign": {"agree": 11, "disagree": 6, "too_close_to_tell": 2}, "on_each_pair's_order": {"agree": 128, "disagree": 27, "too_close_to_tell": 16}}, "r²SCAN+rVV10 against rev-vdW-DF2": {"on_each_member's_sign": {"agree": 19, "disagree": 0}, "on_each_pair's_order": {"agree": 156, "disagree": 1, "too_close_to_tell": 14}, "mean_difference": -0.346, "mean_absolute_difference_as_percent_of_the_mean_size": 21.7, "mean_absolute_difference_in_changes_between_members_as_percent_of_their_mean_size": 17.9}, "optB88-vdW against rev-vdW-DF2": {"on_each_member's_sign": {"agree": 19, "disagree": 0}, "on_each_pair's_order": {"agree": 159, "disagree": 0, "too_close_to_tell": 12}, "mean_difference": 0.04, "mean_absolute_difference_as_percent_of_the_mean_size": 4.6, "mean_absolute_difference_in_changes_between_members_as_percent_of_their_mean_size": 11.8}, "RPBE against rev-vdW-DF2": {"on_each_member's_sign": {"agree": 11, "disagree": 6, "too_close_to_tell": 2}, "on_each_pair's_order": {"agree": 133, "disagree": 21, "too_close_to_tell": 17}, "mean_difference": 1.32, "mean_absolute_difference_as_percent_of_the_mean_size": 82.9, "mean_absolute_difference_in_changes_between_members_as_percent_of_their_mean_size": 71.5}}}]}